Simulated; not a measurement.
{"formula": "Na2LaScTe4", "space_group": "P2/m", "property": "orbital make-up of the electronic states", "method": {"name": "r²SCAN+rVV10, with Löwdin's projections of the states", "program": "our DFT code", "known_error": "In our tests on 61 crystals, our DFT code and VASP agreed within 0.05 eV on a centre and 1 point on a share nine times in ten, but another choice of orbitals often changes a share by 10 to 60% of itself, and typically moves a centre by 0.1 eV, or by 0.3 for an early metal's d and 0.7 for a metal's p."}, "notes": ["Our DFT code projects the states on free atoms' orbitals, made orthogonal by Löwdin's method, and our own script averages over energy, so counts and shares are approximate.", "A shell's centre is the mean energy of the middle 80% of its filled states, over all its element's atoms, and its marks are the means around their 10% and 90% points. Its count includes its share of the bonds, so a formally empty shell has one too.", "Energies are from the valence-band top, and states are counted down to −12 eV, or −17 for La 5d, Sc 3d, Te 5s and Te 5p. A shell may have gaps between its marks, so its centre is a mean and needn't be a level. Weight in a distant band can pull a mark far out, and the centre too.", "The shares of the highest filled and the lowest empty state are means over any states that are degenerate with them. Those within 0.3 eV can differ, since a flatter band nearby can outweigh that state.", "The rest of the states lies in shells that aren't named, such as most elements' outer s, or in no orbital, as between the atoms. Most metals' empty p shells aren't projected on, so their neighbours' counts and shares take in part of that weight.", "The d shells of La and Sc are wide enough to take in part of the neighbours' states, so their weight in the filled states can be too high.", "The f shell of La is empty in the free atom, so its count is mixed in from other states, and its weight in the filled states depends much on the projection.", "These states are calculated without spin–orbit coupling, which would split Te 5p.", "The remaining notes are on the crystal's structure and ground state.", "The gap in r²SCAN+rVV10 is typically 20 to 30% too narrow, by our tests.", "With spin–orbit coupling a gap in r²SCAN+rVV10 is usually too narrow, so it needn't be nearer the real one than the gap without."], "values": {"filled_shells": {"La 5d": {"electrons_per_atom": 1.9, "centre_eV": null, "lower_mark_eV": null, "upper_mark_eV": -1.0}, "La 4f": {"electrons_per_atom": 0.2, "centre_eV": -1.03, "lower_mark_eV": -3.5, "upper_mark_eV": -0.3}, "Sc 3d": {"electrons_per_atom": 1.6, "centre_eV": -1.85, "lower_mark_eV": null, "upper_mark_eV": -1.1}, "Te 5s": {"electrons_per_atom": 1.8, "centre_eV": -10.16, "lower_mark_eV": -10.6, "upper_mark_eV": -9.6}, "Te 5p": {"electrons_per_atom": 4.8, "centre_eV": -1.76, "lower_mark_eV": -3.0, "upper_mark_eV": -0.7}}, "shares_within_0.3_eV_of_the_valence_band_top_percent": {"Te 5p": 90, "La 4f": 5, "La 5d": 2, "Sc 3d": 1, "the rest": 2}, "shares_within_0.3_eV_of_the_conduction_band_bottom_percent": {"Sc 3d": 62, "La 5d": 22, "Te 5p": 7, "La 4f": 1, "the rest": 8}, "shares_of_the_highest_filled_state_percent": {"Te 5p": 92, "La 4f": 6, "the rest": 1}, "shares_of_the_lowest_empty_state_percent": {"Sc 3d": 59, "La 5d": 27, "Te 5p": 5, "the rest": 9}}, "structure": {"cell": {"a": 7.679, "b": 4.417, "c": 7.837, "beta": 108.94}, "sites": [["Na", "1a", 0, 0, 0], ["Na", "1e", 0.5, 0.5, 0], ["La", "1f", 0, 0.5, 0.5], ["Sc", "1g", 0.5, 0, 0.5], ["Te", "2m", 0.2674, 0, 0.7392], ["Te", "2n", 0.2765, 0.5, 0.2723]], "relaxed_in": "r²SCAN+rVV10", "starting_structure": "a calculated one from the Alexandria database"}, "ground_state": {"method": "r²SCAN+rVV10", "program": "our DFT code", "energy_above_hull_meV_per_atom": 29, "magnetic_order": "none"}, "notes_on_the_results": {"notes": ["Part of La 5d lies far down, among the s bands, which pull its lower mark down to −9.1 eV, and can pull its centre too, which comes out at −2.58 eV, so neither is given as a value.", "Part of Sc 3d lies far down, among the s bands, which pull its lower mark down to −5.9 eV, so that isn't given as a value."]}, "run_times": {"this_property": ["Our DFT code, r²SCAN+rVV10 single point with density of states (8 atoms, 96 k-points, 832-point k-mesh for the density of states): 34 s on 16 vCPUs (Intel Xeon)."]}}